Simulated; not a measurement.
{"formula": "Cu2CdSnSe3S", "space_group": "Cm", "property": "spin–orbit splittings at the band edges", "method": {"name": "r²SCAN with spin–orbit coupling", "program": "dft", "known_error": "In our tests on 11 semiconductors with no atom heavier than tellurium, r²SCAN's split-off energies were typically 5% under the measured ones (in Carrier and Wei, arXiv:cond-mat/0403409), while its gaps are usually too narrow, and its spin splittings have had only one test against measurement (Sakano et al., arXiv:1205.3005)."}, "notes": ["The bands, and so the gap, were made self-consistent with spin–orbit coupling, with no atom moved.", "The remaining notes are on the crystal's structure and ground state.", "r²SCAN puts Cu's and Ag's filled d levels too high, so such a compound's gap is typically 0.6 to 1.1 eV too narrow, and can close."], "values": {"r²SCAN_gap_without_the_coupling_eV": 0.07, "r²SCAN_gap_with_the_coupling_eV": 0.0}, "structure": {"cell": {"a": 8.172, "b": 8.185, "c": 6.962, "beta": 125.59}, "sites": [["Cu", "4b", 0, 0.2357, 0], ["Cd", "2a", 0.4854, 0, 0.4789], ["Sn", "2a", 0.9977, 0, 0.4849], ["Se", "2a", 0.6104, 0, 0.2018], ["Se", "4b", 0.1355, 0.2452, 0.7686], ["S", "2a", 0.0995, 0, 0.2129]], "relaxed_in": "r²SCAN", "starting_structure": "a calculated one from the Open Quantum Materials Database"}, "ground_state": {"method": "r²SCAN", "program": "dft", "energy_above_hull_meV_per_atom": 13, "magnetic_order": "none"}, "notes_on_the_results": {"notes": ["With the coupling any gap is under 0.05 eV in this functional, so there are no band edges to tell of.", "HSE06 with the coupling keeps a gap, of 0.68 eV."]}, "run_times": {"this_property": ["r²SCAN+SOC single point with band energies (8 atoms, 128 k-points, with a search for the band edges over many further k-points): 44 s on 16 vCPUs (AMD EPYC)."]}}